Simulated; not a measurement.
{"film": "NbSi2", "face": "NbSi₂(10-12)", "precursor": "NbCl5", "co_reactants": ["SiH2I2"], "about": "A calculated cycle of thermal atomic layer deposition (ALD), in growth on one face of the film itself, so it says nothing of nucleation on another material. Its values are calculated, and use a measurement only where they say so. The precursor and the process may never have been tried, and volatility wasn't calculated. * marks an adsorbed species, (g) a gas and (s) a solid. Formulas show which atoms are joined, and no multiple bonds.", "caveat": "In rev-vdW-DF2's tests of this slab with Cl, CO and an adatom, a finer k-mesh than the energies' moved an energy of adsorption by up to 0.006 eV (0.5%), a wider cell (where the site was the same) by 0.01 eV (1.0%), and more held layers by 0.03 eV (2.5%), where the percentages are of those energies' mean size.", "series": ["Thermal ALD on NbSi₂(10-12) with SiH2I2, in which the metal's precursor changes", "Thermal ALD on NbSi₂(10-12) from NbCl5, in which the co-reactant changes", "Thermal ALD from NbCl5 and SiH2I2, in which the film or its face changes"], "conditions": "NbCl5 at 10 Pa for 2 s, then SiH2I2 at 100 Pa for 10 s, each followed by 5 s in vacuum.", "method": {"slab": "The slab was cut from the crystal at rev-vdW-DF2's lattice (a = 4.810, c = 6.607 Å), and is 7.6 Å thick, with its lowest 52% of atoms held and Si outermost. In rev-vdW-DF2 it had the lowest surface energy, by only 1 to 3%, of 24 endings of 6 low-index faces that aren't polar, each in its smallest cell, at chemical potentials midway between those of the film's equilibria with its two neighbouring solids.", "dft": "Plane-wave PAW DFT in our DFT code. Each adsorbed fragment and each step was calculated alone on a slab about 11 to 14 Å wide. Learned potentials proposed poses and paths, and rev-vdW-DF2 gave the structures and the adsorbates' harmonic vibrations. r²SCAN+rVV10, optB88-vdW and RPBE are single points on those. optB88-vdW is close kin to rev-vdW-DF2, so their agreement shows little. RPBE has no dispersion, and can leave a molecule unbound on those structures, which acts as a false barrier to its landing, so its kinetics means little for bulky precursors.", "network": "The steps were listed by rule: the loss of each ligand, the scissions of small fragments, chosen transfers of H and of ligands, and the ways to volatile products. A step outside that list may be faster. A metal complex or silane that any of our cycles doses is taken only in the pose in which it lands, even where a step makes it on the face. Some have a form that is lower by 0.2 to about 2 eV, so such a step can be far too slow.", "rates": "Harmonic transition-state theory, on the adsorbates' own modes less a saddle's lowest, with those under 50 cm⁻¹ raised to that, and ideal gases with their full entropy. There's no tunnelling, and equivalent paths count once. Diffusion and a molecule's landing in its adsorbed state are assumed to have no barrier. An atom joins or leaves a solid, with no barrier, as a bare adatom. On a flat face a lone one usually lies well above the solid, so the last ligand may leave more easily at a real step or island. A metal atom can also do so with one of the face's O, as at a kink, and in a further run with one halogen. Either can give etching, which may or may not be real. Where DFT's layers of a compound film's own elements, or of Al or Zn, gather into islands, atoms also pass straight between those and the solids, which can speed etching as well as growth, though a step's values are a lone adatom's. Other atoms first have to leave theirs.", "simulation": "Our own mean-field rate equations, with 15 sites a nm² and nothing fitted to measurements, ran from the clean face for up to 100 cycles. Residues can go on building up for thousands, so even a growth that isn't marked as still changing may later fall, or stop. By-products never return, one with a metal, Si or B but no C or H leaves no faster than its vapour pressure in that functional allows (where it isn't also a reactant, and the calculated solids and 100 Pa of O2 can make it up; RPBE's is often many powers of ten above the others', and can give false etching), and the face keeps its structure. In a cycle, residues stay on top and block the face, and a solid that their chemical potentials favour is only noted. The precursor was also run by itself, on the steps that all its cycles on this face share, and once more with its metal's carbides, nitrides, oxides and phosphides free to grow and one atomic layer of the film within reach. Any carbon of its own can also become graphite, with no barrier, in a third such run, and in no other. In those three its own O, and its N except on a nitride, are crowded as its other fragments are. No other solid has a surface of its own, so the model can miss the growth of an oxide that ends a real window. The cycles ended sooner only where they repeated exactly, or were very slow to integrate. Any others are marked as still changing if their deposit varied by over 5% plus 0.005 atoms a nm² in the last 30, unless they swing. A swing's mean can depend on the time steps. The metal and each calculated compound of the film's two elements can grow, with no barrier to nucleation or to mixing, though a bare metal atom reaches a compound only through its pure solid, and one atomic layer of the earlier film can react in each cycle, or in the whole of a reactant's run by itself. Many windows rest on that depth. Si or B that nothing takes up stays adsorbed, so its dose limits itself by assumption. Bare foreign adatoms that are under 1e-20 a site name no solid, unless the face also holds islands of them, or bare carbon chains.", "crowding": "A fragment's binding weakens as in DFT's layers of it, or of one with the same two or more atoms other than H, and steeply beyond the densest, which a small cell can make too sharp for a large ligand. Any other, and NH3, is raised by the layer's spreading pressure times its van der Waals footprint, and if it's volatile by at most its binding. Any attraction in DFT's layers is left out, unless single atoms gather into islands. A gas with a calculated vapour pressure counts as volatile above 1e-4 Pa, a sharp switch that can itself start or stop the growth. Only this cycle's own layers lend their curves, so another cycle on this face may crowd the same fragment differently. A molecule that may lie on top of the layer takes almost no room, so one that evaporates slowly can pile up past a layer. A metal complex's saddle is raised as its reactants are, and any other by the mean of its two sides. There are no hydrogen bonds between unlike species, so NH3 and H2O are hindered too much. In 5678 of our rev-vdW-DF2 calculations of a fragment or a saddle in a layer of another, made after this rule was chosen, the mean rise was 0.52 eV, and 0.80 eV by this rule, whose mean error was 0.50 eV (77% of the rises' mean size). 40% of those layers were of O, CO, Cl or F, and 75% on pure metals. A full layer can jam, since a step's products need their whole size in it, which can give a false lack of growth. Growth can be very sensitive to those sizes: making one residue 7% smaller cut one cycle's a hundredfold, and giving fragments that differ only in H their own sizes, in place of one, moved some onsets by over 200 K, in several functionals alike. The model also assumes that H crowds only H, that bare metal atoms crowd only each other, that a co-reactant's own O, N, halogen, Si, B, Al or Zn species crowd only each other (but for O beside a halide or oxide precursor), and that all the rest crowd each other. In DFT's layers those groups do crowd each other. The assumption stands in for a real layer's defects and for reactions on top of it, so the groups' amounts can add up to more than a real face holds. One further run has a single group."}, "checks_against_measurements": ["This model missed our pass mark against published processes (70% of each outcome right, and temperatures within 50 K, better than guessing their median and 75% in order). So did an earlier version, whose cases guided its changes. It ran at its own doses, on flat faces, and is fitted to no case, but wasn't built blind to any. Growth counted, self-limited or not, at any temperature that the paper tried, unless one foreign solid stayed favoured. The figures are rev-vdW-DF2's. Its new cases are too few for a pass. Of 6 processes that grew the metal, it grew it in 3, but all of those are just old cases with one more dose. In 6 that grew an oxide or a nitride, it grew no metal, but nothing else either. For 7 precursors, its temperatures of decomposition were a mean 219 K from the published ones (42% of the absolute temperature; +162 K with its sign), or 120 K (23%; +40 K) if their carbon can become graphite, against 85 K for guessing their median. Many of the published ones are only upper bounds, and one is disputed. On the old cases, which are no test of the changes, it grew the metal in 19 of the 24 that did (RPBE in 4, and rev-vdW-DF2 in 2 if every adsorbate crowds every other), and wrongly in 3 of the 11 that didn't. It was off by 78 K (16%; +58 K) in 18 lowest reported temperatures of growth, against 47 K for guessing, and by 267 K (50%; +255 K) in 8 of decomposition, or 126 K (24%; +37 K) with graphite, against 86 K. Temperatures outside 50 to 650 °C count as those ends, and without graphite 9 of the 15 precursors didn't decompose below 650 °C. Most of the processes that grew the metal burn the ligands of Ru, Rh or Ir, and none confirms the model's growth from a chloride, or of a silicide or an aluminide.", "Against the tabulated enthalpies of 26 whole reactions of 12 precursors (halides, carbonyls and RuO₄), for each molecule of precursor, the mean absolute error was 1.57 eV (47% of the mean size) in rev-vdW-DF2, 1.59 (47%) in r²SCAN+rVV10, 1.94 (57%) in optB88-vdW and 1.76 (52%) in RPBE. Every one was too far uphill in every method, so the methods' spread doesn't show this error. VASP repeated three of them in all but RPBE, and was a further 0.05 to 0.36 eV uphill (2% to 13% of the error). In rev-vdW-DF2, 93 differences between them of over 0.3 eV (5.1 on average) were 15% off, and 95% had the right sign. So rev-vdW-DF2 missed our pass mark (0.5 eV and 15%). For 3 that burn two precursors' ligands, the mean absolute error was 5.53 eV (8.9% of the mean size) in rev-vdW-DF2, 4.46 (7.1%) in r²SCAN+rVV10, 5.67 (9.1%) in optB88-vdW and 4.88 (7.8%) in RPBE. So rev-vdW-DF2 missed our pass mark (the same).", "Against 15 barriers of small molecules on Ru, Rh, Ir and NiAl, derived from measurements (three are those of functionals that match molecular beams, one of them RPBE), the mean absolute error was 0.41 eV (46% of the mean size) in rev-vdW-DF2, 0.50 (55%) in r²SCAN+rVV10, 0.35 (39%) in optB88-vdW and 0.16 (18%) in RPBE. On average rev-vdW-DF2 put the 7 from the gas 0.56 eV (77%) too low, the 5 splittings on the surface 0.29 eV (31%) too low and the 3 recombinations 0.28 eV (22%) too high. In rev-vdW-DF2, 29 differences between them of over 0.2 eV (0.87 on average) were 58% off, and 86% had the right sign. So rev-vdW-DF2 missed our pass mark (0.2 eV and 25%, with differences under 50% off and 85% right in sign). RPBE met it. Trends between faces are barely tested. No measured case had a halogen, a precursor or a large ligand, or was on Mo or a silicide.", "Against 9 binding energies of H, O and small molecules on Ru, Rh and Ir, derived from measurements, the mean absolute error was 0.33 eV (29% of the mean size) in rev-vdW-DF2, 0.49 (43%) in r²SCAN+rVV10, 0.33 (29%) in optB88-vdW and 0.29 (25%) in RPBE. In rev-vdW-DF2, all of them were too strong. RPBE's error is mostly that of NH₃ and two alkanes, which it binds too weakly or not at all. In rev-vdW-DF2, 7 differences between them of over 0.2 eV (0.61 on average) were 25% off, and 100% had the right sign. So rev-vdW-DF2 missed our pass mark (0.2 eV and 25%, with differences under 50% off and 85% right in sign). Trends between faces are barely tested. No measured case had a halogen, a precursor or a large ligand, or was on Mo or a compound."], "this_network": {"fragments": 50, "steps": {"with a saddle": 63, "with no saddle on their lowest proposed path": 2, "with an estimated top": 4, "dropped, since a fragment of theirs falls apart by itself": 1}, "layers": 8}, "how_steps_are_given": "Each functional's list is the reaction energy and the barrier (electronic, in eV), and log10 of the rate constant per second at 200, 300 and 400 °C. All are for the bare face, and count from reactants that lie apart, so crowding changes them. A rate is the constant times each reactant's coverage, and a landing's is for one site at its dose's pressure. The bonds and the prefactor are rev-vdW-DF2's, and the prefactor goes with the electronic barrier at 300 °C. The lists of fastest steps rank only scissions, chosen transfers and desorption, and not additions or most other reverse steps, which may be faster.", "cycle": {"simulation": "rev-vdW-DF2's at 400 °C", "outcome": "etching; a dose converts or removes nearly all of the main solid within reach, so the amounts may depend on that assumed depth", "route": "A closed route for one unit of film, which doesn't run at any useful rate. It's pieced together from the commonest steps in any of that simulation's cycles, with a preference for taking up a co-reactant and for ordinary by-products.", "net": {"reaction": "NbCl5(g) + 13/2 SiH2I2(g) → NbSi2(s) + 5/4 SiCl4(g) + 13/4 SiI4(g) + 13/2 H2(g)", "electronic energy, and free energy at 200, 300 and 400 °C with each gas at 1 bar, in eV": {"rev-vdW-DF2": [-2.43, -3.62, -3.83, -4.05], "r²SCAN+rVV10": [-2.29, -3.48, -3.69, -3.91], "optB88-vdW": [-1.84, -3.04, -3.24, -3.46], "RPBE": [-1.32, -2.51, -2.72, -2.94]}, "agreement": "The functionals agree on the sign at 300 °C, where they differ by up to 1.11 eV, or 33% of its mean size.", "by_other_methods": {"about": "Enthalpy at 298 K, partly from measurement. The gases and the solid's free atoms are in each method, in Gaussians, with rev-vdW-DF2's vibrations. The atoms condense by their elements' measured enthalpies of sublimation (CRC Handbook, 2000), and a compound forms from its elements in rev-vdW-DF2. It has no spin–orbit coupling, whose lowering of a heavy atom would put deposition further downhill. No rate or simulation uses it. Against the tabulated enthalpies of 12 reductions of gaseous halides and oxides by H₂, the mean absolute error was 0.46 eV (20% of the mean size) in ωB97M-V, 0.55 (23%) in ωB97M(2) and 0.35 (15%) in CCSD(T). So ωB97M-V missed our pass mark (0.5 eV and 15%). On the 26 reactions by which the slabs' methods were checked, the mean absolute error was 0.72 eV (21% of the mean size) in ωB97M-V, 0.85 (25%) in ωB97M(2) and 0.32 (9.4%) in CCSD(T). On the 3 that burn ligands, the mean absolute error was 1.68 eV (2.7% of the mean size) in ωB97M-V, 1.68 (2.7%) in ωB97M(2) and 0.32 (2.1%) in CCSD(T) (on the 1 that gave a value). No scored case had Rh or Ir.", "enthalpy_at_25_°C_eV": {"CCSD(T)": -3.59, "ωB97M-V": -3.61, "ωB97M(2)": -3.32}}}, "doses": [{"dose": "NbCl5", "sum": "NbCl5(g) + 13/4 Si* → NbSi2(s) + 5/4 SiCl4(g)", "steps": [{"step": "NbCl5(g) → NbCl5*", "rev-vdW-DF2": [-2.58, 0.0, 3.7, 3.6, 3.6], "r²SCAN+rVV10": [-2.65, 0.0, 3.7, 3.6, 3.6], "optB88-vdW": [-2.44, 0.0, 3.7, 3.6, 3.6], "RPBE": [-0.85, 0.0, 3.7, 3.6, 3.6]}, {"step": "NbCl5* → NbCl4* + Cl*", "rev-vdW-DF2": [-0.66, 0.36, 9.4, 10.0, 10.5], "r²SCAN+rVV10": [-0.74, 0.08, 12.4, 12.5, 12.6], "optB88-vdW": [-0.6, 0.25, 10.5, 11.0, 11.3], "RPBE": [-0.67, 0.33, 9.7, 10.3, 10.8], "bonds_at_the_saddle": "Nb–Cl 3.46 Å", "log10_prefactor": 13.2}, {"step": "NbCl4* → NbCl3* + Cl*", "rev-vdW-DF2": [-0.73, 0.12, 11.5, 11.7, 11.9], "r²SCAN+rVV10": [-0.98, 0.17, 11.0, 11.3, 11.6], "optB88-vdW": [-0.77, 0.09, 11.9, 12.1, 12.2], "RPBE": [-0.77, 0.05, 12.3, 12.4, 12.5], "bonds_at_the_saddle": "Nb–Cl 3.67 Å", "log10_prefactor": 12.8}, {"step": "NbCl3* → NbCl2* + Cl*", "rev-vdW-DF2": [-0.12, 0.46, 8.0, 8.9, 9.5], "r²SCAN+rVV10": [0.03, 0.52, 7.4, 8.4, 9.0], "optB88-vdW": [-0.05, 0.44, 8.2, 9.1, 9.6], "RPBE": [0.25, 0.41, 8.6, 9.3, 9.9], "bonds_at_the_saddle": "Nb–Cl 3.23 Å", "log10_prefactor": 12.9}, {"step": "NbCl2* → NbCl* + Cl*", "rev-vdW-DF2": [-0.12, 0.34, 9.9, 10.5, 11.0], "r²SCAN+rVV10": [-0.27, 0.25, 10.8, 11.3, 11.6], "optB88-vdW": [-0.09, 0.31, 10.2, 10.7, 11.1], "RPBE": [-0.66, 0.0, 13.0, 13.1, 13.1], "bonds_at_the_saddle": "Nb–Cl 3.38 Å", "log10_prefactor": 13.5}, {"step": "NbCl* → Nb* + Cl*", "rev-vdW-DF2": [0.78, 1.2, -0.6, 1.6, 3.2], "r²SCAN+rVV10": [0.58, 1.29, -1.5, 0.9, 2.6], "optB88-vdW": [0.82, 1.22, -0.8, 1.4, 3.0], "RPBE": [1.02, 1.38, -2.5, 0.1, 1.9], "bonds_at_the_saddle": "Nb–Cl 3.40 Å", "log10_prefactor": 12.2}, {"step": "Cl* + Si* → SiCl*", "times": "5/4", "rev-vdW-DF2": [0.1, 0.79, 4.6, 6.1, 7.1], "r²SCAN+rVV10": [0.1, 1.0, 2.4, 4.3, 5.5], "optB88-vdW": [0.16, 0.87, 3.8, 5.4, 6.5], "RPBE": [0.0, 0.83, 4.2, 5.8, 6.8], "bonds_at_the_saddle": "Si–Cl 2.62 Å", "log10_prefactor": 13.0}, {"step": "SiCl* + Cl* → SiCl2*", "times": "5/4", "rev-vdW-DF2": [0.88, 1.09, 1.5, 3.5, 4.9], "r²SCAN+rVV10": [0.96, 1.26, -0.4, 2.0, 3.6], "optB88-vdW": [0.76, 1.07, 1.7, 3.7, 5.1], "RPBE": [0.69, 0.96, 2.9, 4.7, 5.9], "bonds_at_the_saddle": "Si–Cl 2.34 Å", "log10_prefactor": 13.1}, {"step": "SiCl2* + Cl* → SiCl3*", "times": "5/4", "rev-vdW-DF2": [0.39, 0.51, 6.9, 7.9, 8.5], "r²SCAN+rVV10": [0.5, 0.65, 5.4, 6.6, 7.5], "optB88-vdW": [0.38, 0.53, 6.7, 7.7, 8.4], "RPBE": [0.44, 0.64, 5.6, 6.8, 7.6], "bonds_at_the_saddle": "Cl–Si 2.42 Å", "log10_prefactor": 12.4}, {"step": "SiCl3* + Cl* → SiCl4*", "times": "5/4", "rev-vdW-DF2": [1.19, 1.64, -4.9, -1.8, 0.3], "r²SCAN+rVV10": [1.1, 1.64, -4.9, -1.8, 0.3], "optB88-vdW": [1.06, 1.55, -4.0, -1.1, 0.9], "RPBE": [0.57, 1.34, -1.7, 0.8, 2.6], "bonds_at_the_saddle": "Si–Cl 2.17 Å", "log10_prefactor": 12.6}, {"step": "SiCl4* → SiCl4(g)", "times": "5/4", "rev-vdW-DF2": [0.41, 0.41, 12.0, 12.5, 12.9], "r²SCAN+rVV10": [0.41, 0.41, 11.9, 12.5, 12.8], "optB88-vdW": [0.52, 0.52, 10.8, 11.6, 12.1], "RPBE": [-0.22, 0.0, 13.0, 13.1, 13.1], "log10_prefactor": 16.1}, {"step": "Nb* → Nb(s)", "reaction_energy_eV": {"rev-vdW-DF2": -0.3, "r²SCAN+rVV10": 0.05, "optB88-vdW": -0.34, "RPBE": -0.16}}, {"step": "1/2 Nb(s) + Si* → 1/2 NbSi2(s)", "times": "2", "reaction_energy_eV": {"rev-vdW-DF2": -0.68, "r²SCAN+rVV10": -0.78, "optB88-vdW": -0.56, "RPBE": -0.66}}]}, {"dose": "SiH2I2", "sum": "13/2 SiH2I2(g) → 13/4 SiI4(g) + 13/2 H2(g) + 13/4 Si*", "steps": [{"step": "SiH2I2(g) → SiH2I2*", "times": "13/2", "rev-vdW-DF2": [-1.57, 0.0, 4.7, 4.6, 4.6], "r²SCAN+rVV10": [-1.6, 0.0, 4.7, 4.6, 4.6], "optB88-vdW": [-1.5, 0.0, 4.7, 4.6, 4.6], "RPBE": [-0.36, 0.0, 4.0, 3.6, 3.3]}, {"step": "SiH2I2* → SiHI* + H* + I*, with no saddle by assumption", "times": "13/2", "note": "Many starts of SiH2I2* fell apart as they relaxed on the learned potential PET-MAD, so the simulation lets it split and rejoin with no saddle, beside any path that has one. DFT didn't test that.", "reaction_energy_eV": {"rev-vdW-DF2": -1.01, "r²SCAN+rVV10": -1.11, "optB88-vdW": -0.87, "RPBE": -1.03}}, {"step": "SiHI* → SiI* + H*", "times": "13/2", "rev-vdW-DF2": [-0.45, 0.02, 13.0, 13.1, 13.1], "r²SCAN+rVV10": [-0.53, 0.03, 13.0, 13.1, 13.1], "optB88-vdW": [-0.45, 0.04, 13.0, 13.0, 13.1], "RPBE": [-0.45, 0.02, 13.0, 13.1, 13.1], "bonds_at_the_saddle": "Si–H 1.94 Å", "log10_prefactor": 13.3}, {"step": "SiI* → Si* + I*", "times": "13/4", "rev-vdW-DF2": [-0.25, 0.42, 7.8, 8.6, 9.2], "r²SCAN+rVV10": [-0.26, 0.51, 6.9, 7.9, 8.5], "optB88-vdW": [-0.29, 0.44, 7.6, 8.5, 9.0], "RPBE": [-0.15, 0.56, 6.4, 7.4, 8.1], "bonds_at_the_saddle": "Si–I 2.62 Å", "log10_prefactor": 12.3}, {"step": "SiI* + I* → SiI2*", "times": "13/4", "rev-vdW-DF2": [0.95, 1.02, 2.0, 3.9, 5.3], "r²SCAN+rVV10": [0.89, 1.15, 0.7, 2.8, 4.3], "optB88-vdW": [0.92, 0.96, 2.7, 4.5, 5.8], "RPBE": [0.94, 0.99, 2.4, 4.2, 5.5], "bonds_at_the_saddle": "I–Si 2.88 Å", "log10_prefactor": 12.9}, {"step": "SiI2* + I* → SiI3*", "times": "13/4", "rev-vdW-DF2": [0.62, 0.68, 5.3, 6.6, 7.5], "r²SCAN+rVV10": [0.92, 0.98, 2.1, 4.0, 5.3], "optB88-vdW": [0.49, 0.56, 6.6, 7.7, 8.4], "RPBE": [0.54, 0.63, 5.9, 7.1, 7.9], "bonds_at_the_saddle": "I–Si 3.25 Å", "log10_prefactor": 12.6}, {"step": "SiI3* + I* → SiI4*, with no saddle by assumption", "times": "13/4", "note": "Many starts of SiI4* fell apart as they relaxed on the learned potential PET-MAD, so the simulation lets it split and rejoin with no saddle, beside any path that has one. DFT didn't test that.", "reaction_energy_eV": {"rev-vdW-DF2": 1.67, "r²SCAN+rVV10": 1.73, "optB88-vdW": 1.58, "RPBE": 1.37}}, {"step": "SiI4* → SiI4(g)", "times": "13/4", "rev-vdW-DF2": [0.94, 0.94, 7.5, 9.0, 10.1], "r²SCAN+rVV10": [0.85, 0.85, 8.4, 9.8, 10.7], "optB88-vdW": [0.99, 0.99, 7.0, 8.6, 9.7], "RPBE": [-0.3, 0.0, 13.0, 13.1, 13.1], "log10_prefactor": 17.3}, {"step": "2 H* → H2*", "times": "13/2", "note": "Its top is the highest of several saddles.", "rev-vdW-DF2": [0.68, 1.35, -0.7, 1.9, 3.7], "r²SCAN+rVV10": [0.78, 1.51, -2.5, 0.4, 2.5], "optB88-vdW": [0.68, 1.31, -0.3, 2.2, 4.0], "RPBE": [0.61, 1.27, 0.1, 2.6, 4.3], "bonds_at_the_saddle": "H–H 0.77 Å", "log10_prefactor": 13.7}, {"step": "H2* → H2(g)", "times": "13/2", "rev-vdW-DF2": [0.23, 0.23, 13.0, 13.1, 13.1], "r²SCAN+rVV10": [0.3, 0.3, 12.4, 12.8, 13.1], "optB88-vdW": [0.16, 0.16, 13.0, 13.1, 13.1], "RPBE": [0.02, 0.02, 13.0, 13.1, 13.1], "log10_prefactor": 15.1}]}]}, "competing_reactions": {"fastest_steps_of_each_reactant_and_ligand": {"NbCl5*": [{"step": "NbCl5* → NbCl4* + Cl*", "values": "as above"}, {"step": "NbCl5* + SiI3* → NbCl4* + SiClI3*", "note": "In DFT further bonds parted beyond its top.", "rev-vdW-DF2": [0.78, 0.9, 2.9, 4.3], "r²SCAN+rVV10": [0.69, 1.15, 0.2, 2.3, 3.8], "optB88-vdW": [0.75, 0.95, 2.3, 4.1, 5.3], "RPBE": [0.46, 1.34, -1.9, 0.6, 2.4], "bonds_at_the_saddle": "Nb–Cl 3.12 Å, Cl–Si 2.60 Å", "log10_prefactor": 12.4}, {"step": "NbCl5* + Si* → NbCl4* + SiCl*", "rev-vdW-DF2": [-0.55, 0.7, 2.7, 4.1], "r²SCAN+rVV10": [-0.63, 1.04, 1.1, 3.1, 4.4], "optB88-vdW": [-0.44, 1.14, 0.0, 2.1, 3.6], "RPBE": [-0.67, 1.4, -2.7, -0.1, 1.7], "bonds_at_the_saddle": "Nb–Cl 2.63 Å, Cl–Si 2.56 Å", "log10_prefactor": 12.2}, {"step": "NbCl5* → NbCl5(g)", "rev-vdW-DF2": [2.58, 2.58, -8.2, -3.6, -0.4], "r²SCAN+rVV10": [2.65, 2.65, -9.0, -4.3, -1.0], "optB88-vdW": [2.44, 2.44, -6.8, -2.4, 0.6], "RPBE": [0.85, 0.85, 10.1, 11.5, 12.5], "log10_prefactor": 19.0}], "SiH2I2*": [{"step": "SiH2I2* → SiHI* + H* + I*, with no saddle by assumption", "values": "as above"}, {"step": "SiH2I2* → SiH2I* + I*", "rev-vdW-DF2": [-0.83, 0.02, 12.3, 12.3, 12.3], "r²SCAN+rVV10": [-0.85, 0.0, 12.4, 12.4, 12.4], "optB88-vdW": [-0.69, 0.02, 12.2, 12.3, 12.3], "RPBE": [-0.81, 0.06, 11.8, 11.9, 12.0], "bonds_at_the_saddle": "I–Si 3.02 Å", "log10_prefactor": 12.4}, {"step": "SiH2I2* → SiHI2* + H*", "note": "Its lowest proposed path had no saddle. Any further barrier is the height of a pose on that path over the lowest one. In DFT further bonds parted beyond its top.", "rev-vdW-DF2": [-0.19, 0.44, 8.7, 9.4, 9.9], "r²SCAN+rVV10": [-0.16, 0.48, 8.4, 9.1, 9.7], "optB88-vdW": [-0.18, 0.52, 7.9, 8.7, 9.3], "RPBE": [-0.23, 0.31, 10.1, 10.6, 10.9], "log10_prefactor": 13.3}, {"step": "SiH2I2* → SiH2I2(g)", "rev-vdW-DF2": [1.57, 1.57, 0.8, 3.5, 5.4], "r²SCAN+rVV10": [1.6, 1.6, 0.4, 3.2, 5.1], "optB88-vdW": [1.5, 1.5, 1.5, 4.1, 5.9], "RPBE": [0.36, 0.36, 13.0, 13.1, 13.1], "log10_prefactor": 17.3}]}, "the_precursor_alone": {"about": "One dose and purge of the precursor on the clean face at 400 °C, in rev-vdW-DF2's simulation.", "gases_given_off_less_taken_up_per_nm2": {"NbCl4(g)": 63, "NbCl5(g)": -58, "SiCl4(g)": 5.4, "SiCl2(g)": 4.6, "Cl2(g)": 0.0065}, "left_on_each_nm2": {"Cl*": 6.9}, "one_of_its_routes": "NbCl5(g) → NbCl4(g) + Cl*", "steps": [{"step": "NbCl5(g) → NbCl5*", "values": "as above"}, {"step": "NbCl5* → NbCl4* + Cl*", "values": "as above"}, {"step": "NbCl4* → NbCl4(g)", "rev-vdW-DF2": [2.91, 2.91, -11.5, -6.3, -2.6], "r²SCAN+rVV10": [2.84, 2.84, -10.8, -5.7, -2.1], "optB88-vdW": [2.73, 2.73, -9.6, -4.7, -1.3], "RPBE": [1.24, 1.24, 6.2, 8.4, 9.8], "log10_prefactor": 19.3}]}, "by_thermodynamics": {"about": "Each reactant's most favourable overall reaction by itself or with the film, whatever its rate, among the calculated solids and this network's gases, by rev-vdW-DF2's free energy at 300 °C.", "NbCl5": {"reaction": "1.321 NbSi2(s) + NbCl5(g) → 0.4643 Nb5Si3(s) + 5/4 SiCl4(g)", "electronic energy, and free energy at 200, 300 and 400 °C with each gas at 1 bar, in eV": {"rev-vdW-DF2": [-0.49, -0.55, -0.56, -0.57], "r²SCAN+rVV10": [-0.76, -0.82, -0.83, -0.84], "optB88-vdW": [-0.53, -0.59, -0.6, -0.61], "RPBE": [-0.56, -0.62, -0.63, -0.64]}, "agreement": "The functionals agree on the sign at 300 °C, where they differ by up to 0.27 eV, or 41% of its mean size."}, "SiH2I2": {"reaction": "SiH2I2(g) → 1/2 Si(s) + 1/2 SiI4(g) + H2(g)", "electronic energy, and free energy at 200, 300 and 400 °C with each gas at 1 bar, in eV": {"rev-vdW-DF2": [-0.11, -0.29, -0.32, -0.35], "r²SCAN+rVV10": [-0.06, -0.24, -0.27, -0.3], "optB88-vdW": [-0.1, -0.27, -0.3, -0.34], "RPBE": [0.06, -0.11, -0.14, -0.17]}, "agreement": "The functionals agree on the sign at 300 °C, where they differ by up to 0.18 eV, or 70% of its mean size."}}, "decomposition_in_the_gas": {"method": "Single points in Gaussian bases in our DFT code, on PBE0-D3(BJ) structures, for the single steps that a search with the learned potential OrbMol-v2 found likeliest. Saddles have transition-state theory's rates, and bonds that break without one a ceiling, from rejoining at every collision. The rates are for 10 Pa of the vapour in 100 Pa of N2, and are forward ones alone, so less is lost where the products rejoin. Surfaces, chains and routes of several steps aren't counted, and can be far faster. Against 5 measured rates of silanes' and aluminium alkyls' eliminations at high pressure, the rates were off by a mean factor of 18.1 in ωB97M-V, 19.8 in PBE0-D3(BJ) and 86.0 in r²SCAN-D4. As free-energy barriers, in ωB97M-V, 8 differences between them of over 0.2 eV (0.68 on average) were 29% off, and 100% had the right sign. So ωB97M-V missed our pass mark (tenfold, with differences under 50% off and 85% right in sign). No transition metal's rate was checked, nor the slowing at low pressure. These rates aren't in the simulation.", "NbCl5": {"fastest_at_400_°C": "NbCl5 → NbCl4 + Cl", "log10 of a ceiling on the calculated channels' forward rate per second at 200, 300 and 400 °C": {"ωB97M-V": [-11.9, -7.1, -3.9], "PBE0-D3(BJ)": [-13.6, -8.3, -4.9], "r²SCAN-D4": [-16.0, -10.3, -6.4], "ωB97M(2)": [-13.5, -8.3, -4.8], "CCSD(T)": [-12.8, -7.7, -4.4]}}, "SiH2I2": {"fastest_at_400_°C": "SiH2I2 → SiHI + HI", "log10 of the calculated channels' forward rate per second at 200, 300 and 400 °C": {"ωB97M-V": [-13.2, -8.7, -5.7], "PBE0-D3(BJ)": [-14.2, -9.5, -6.2], "r²SCAN-D4": [-14.1, -9.3, -6.1], "ωB97M(2)": [-13.8, -9.3, -6.1], "CCSD(T)": [-13.5, -9.0, -5.8]}}}}, "simulated_growth": {"about": "Simulated every 25 °C. Growth is the metal's atoms a nm² in the last cycle, and counts from 0.15. It's unlimited, as in chemical vapour deposition, if it's over 30 or if a dose of the precursor by itself still deposits over a quarter as much after 200 to 1,900 s of it, on the shared steps, which lack any traps or routes that this cycle's add. That deposit may then still be changing, by tenfold or more. What one reactant deposits otherwise is named at about that share, and etching is a net loss of the metal. Such rates assume an endless supply of gas. Self-limited growth needn't be saturated, since the cycle may clear the residues that stop a reactant by itself. A window is where growth is self-limited, the metal's share of the deposit is within 9 at.% of the film's, the precursor doesn't go on depositing with its residues, and no foreign solid is named. One is named only if it's favoured at the end of every dose (in unlimited growth, of the precursor's), among the elements and the incomplete set of compounds, nearly all binary, that were calculated. The face also has to hold over one atom a nm² of each of its foreign elements, even if only in whole ligands, so a solid may be favoured within a window too. Of several, the one that gains most for each of its atoms is named, though another may be more stable. Where the cycles swing, and no solid passes that test in all of them, one that passes it in over half of them is named. All four functionals put every checked deposition from a halide, a carbonyl or RuO4 too far uphill, by about half of its enthalpy's mean size, so a lack of growth, or etching, may be false even where they agree.", "doubt": "NbCl4 leaves as fast as its vapour pressure in the model allows at 50 °C in r²SCAN+rVV10; 100 to 125 °C in optB88-vdW. That rate is an upper bound, and the pressure can be several powers of ten off, so any etching, onset or end of growth there is unsure. In rev-vdW-DF2 at 200 to 400 °C a dose converts or removes nearly all of the main solid in the one layer within reach, so with a deeper reach it might go on. Near or below the simulated amounts of Cl*, I* and Si*, DFT's layers rebuild the face or react, so their saturation is unsure, and a real face may go on reacting.", "rev-vdW-DF2": {"outcomes": {"50 °C": "no growth of NbSi2", "75 °C": "no growth of NbSi2, with solid Nb3Cl8 favoured", "100 to 175 °C": "no growth of NbSi2", "200 to 650 °C": "etching; a dose converts or removes nearly all of the main solid within reach, so the amounts may depend on that assumed depth"}, "°C": [100, 150, 200, 250, 300, 350, 400], "Nb in a cycle": [0, -0.006, -0.83, -2.2, -5.0, -5.0, -5.0], "Si in a cycle": [0, -0.011, -1.7, -4.4, -9.9, -10, -10], "Nb from the precursor alone": [0, "etches all within reach", "etches all within reach", "etches all within reach", "etches all within reach", "etches all within reach", "etches all within reach"], "at_175_°C_where_the_cycles_give_no_growth": {"left_on_each_nm2": {"Cl*": 6.5, "I*": 6.0, "H*": 1.9}}}, "r²SCAN+rVV10": {"outcomes": {"50 °C": "no growth of NbSi2", "75 to 175 °C": "no growth of NbSi2, with solid Nb3Cl8 favoured", "200 °C": "no growth of NbSi2", "225 °C": "etching", "250 to 650 °C": "etching; a dose converts or removes nearly all of the main solid within reach, so the amounts may depend on that assumed depth"}, "°C": [100, 150, 200, 250, 300, 350, 400], "Nb in a cycle": [0, 0, -0.14, -1.3, -3.5, -5.0, -5.0], "Si in a cycle": [0, 0.018, -0.29, -2.6, -7.0, -9.9, -10], "Nb from the precursor alone": [0, -0.0054, "etches all within reach", "etches all within reach", "etches all within reach", "etches all within reach", "etches all within reach"], "where_the_layer_swings_from_cycle_to_cycle_so_that_the_last_ones'_mean_is_given": "225 °C", "at_200_°C_where_the_cycles_give_no_growth": {"left_on_each_nm2": {"Cl*": 6.5, "I*": 5.2, "H*": 2.0, "SiI*": 0.52}}}, "optB88-vdW": {"outcomes": {"50 to 125 °C": "no growth of NbSi2", "150 °C": "no growth of NbSi2, with solid Nb3Cl8 favoured", "175 °C": "no growth of NbSi2", "200 to 650 °C": "etching; a dose converts or removes nearly all of the main solid within reach, so the amounts may depend on that assumed depth"}, "°C": [100, 150, 200, 250, 300, 350, 400], "Nb in a cycle": [0, -0.0072, -1.2, -4.2, -5.0, -5.0, -5.0], "Si in a cycle": [0, -0.018, -2.3, -8.4, -10, -10, -10], "Nb from the precursor alone": [0, "etches all within reach", "etches all within reach", "etches all within reach", "etches all within reach", "etches all within reach", "etches all within reach"], "at_175_°C_where_the_cycles_give_no_growth": {"left_on_each_nm2": {"Cl*": 6.5, "I*": 5.8, "H*": 1.6}}}, "RPBE": {"outcomes": {"50 to 175 °C": "no growth of NbSi2", "200 to 325 °C": "etching", "350 to 375 °C": "etching; a dose converts or removes nearly all of the main solid within reach, so the amounts may depend on that assumed depth", "400 °C": "no growth of NbSi2; a dose converts or removes nearly all of the main solid within reach, so the amounts may depend on that assumed depth", "425 to 650 °C": "self-limited growth; a dose converts or removes nearly all of the main solid within reach, so the amounts may depend on that assumed depth"}, "°C": [100, 150, 200, 250, 300, 350, 400], "Nb in a cycle": [0, -0.027, -0.21, -0.58, -1.1, -0.69, 0.049], "Si in a cycle": [0, -0.054, -0.43, -1.2, -2.1, -1.4, 0.099], "Nb from the precursor alone": [0, -0.014, "etches all within reach", "etches all within reach", "etches all within reach", "etches all within reach", "etches all within reach"], "at_400_°C_where_the_cycles_give_no_growth": {"left_on_each_nm2": {"Si*": 4.1, "I*": 0.31}, "most_limiting_step": "I* → I(g), in the dose and purge of SiH2I2. Its barrier on the bare face is 2.25 eV. Made ten times faster both ways, it raises the growth a few cycles later from 0.049 to 1.2, the most of 22 tried that pile up no residue. Over the last 20 of 200 more cycles the mean growth is 1.2 with that haste, and 0.049 without."}}, "rev-vdW-DF2, if every adsorbate crowds every other": {"50 °C": "no growth of NbSi2", "75 °C": "no growth of NbSi2, with solid Nb3I8 favoured", "100 to 175 °C": "no growth of NbSi2, with solid Nb3Cl8 favoured", "200 °C": "no growth of NbSi2, with solid Nb3I8 favoured", "225 to 250 °C": "etching", "275 to 650 °C": "etching; a dose converts or removes nearly all of the main solid within reach, so the amounts may depend on that assumed depth"}, "rev-vdW-DF2, if a metal atom can join or leave the film with one halogen, as at a kink": {"50 to 100 °C": "no growth of NbSi2", "125 to 175 °C": "etching", "200 to 650 °C": "etching; a dose converts or removes nearly all of the main solid within reach, so the amounts may depend on that assumed depth"}}, "one_simulated_cycle": {"about": "Cycle 3 of rev-vdW-DF2's simulation at 400 °C, on each nm². Only the largest amounts are given.", "doses": [{"dose": "NbCl5", "gases_given_off_less_taken_up": {"NbCl4(g)": 78, "NbCl5(g)": -73, "SiCl2(g)": 14, "SiCl4(g)": 4.6, "Cl2(g)": 0.0065, "SiCl3I(g)": 0.0054}, "left_after_its_purge": {"Cl*": 6.9, "I*": 0.8}, "change_in_solids": {"NbSi2(s)": -5.0}}, {"dose": "SiH2I2", "gases_given_off_less_taken_up": {"SiH2I2(g)": -12000, "H2(g)": 12000, "SiI2(g)": 12000, "SiI4(g)": 9.1, "HCl(g)": 4.6, "HI(g)": 4.0, "SiH3I(g)": 2.8}, "left_after_its_purge": {"Si*": 7.6, "SiI*": 0.76}, "change_in_solids": {}}]}, "simulated_window_up_to_400_°C": {"rev-vdW-DF2": "none", "r²SCAN+rVV10": "none", "optB88-vdW": "none", "RPBE": "none", "agreement": "No functional has one.", "rev-vdW-DF2, if every adsorbate crowds every other": "none", "rev-vdW-DF2, if a metal atom can join or leave the film with one halogen, as at a kink": "none"}}